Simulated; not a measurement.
{"material": "amorphous SiO₂/largely crystalline HfO₂ with an oxide layer of 50% Ba and 50% Ga", "family": "dipole layers between amorphous silica and largely crystalline hafnia", "design": {"dopant": "Ga", "codopant": "Ba", "share": 50}, "added_cations_1e14_per_cm2": {"Ba": 3.63, "Ga": 3.63}, "method": "Learned potentials made this structure. NEP89 quenched the two films, and PET-MAD relaxed them, and then, with every mass set to 25 u, melted the middle of the stack at 5000 K, held it at 3200 K for 4.5 ps, cooled it to 1400 K in 9 ps and then to 100 K, and relaxed it. r²SCAN at 500 eV (PAW, Γ point, dipole correction) then relaxed it for up to 12 steps, towards 0.12 eV/Å. Atoms tagged 0 stayed where the potentials put them, and those tagged 2 moved as one body. The undoped stacks' and crystalline oxides' values were calculated beforehand in the DFT code, with the same PAW files. A threshold shift is the vacuum step of a blank, which is the same stack with a layer of HfO₂, less this stack's.", "check_against_measurements": "This method missed its check: for six elements, differences between mean shifts were 0.32 V off, where 0.25 was allowed and predicting no change gives 0.44. That supports a large change's direction, and not its size. The other quantities are unchecked. No measured shift was compared for Ba. No measured shift was compared for Ga.", "limits": "There is no silicon channel, gate metal or fixed charge, and the layer was put at the interface by hand. The potentials have no explicit long-range electrostatics. PET-MAD's energies favour large dipoles more than r²SCAN's do, so it probably exaggerates differences between layers. The slab's free faces can set its gap. The melt's height is fixed by an assumed volume for each oxide, which the added thickness mostly repeats.", "note": "This is one small glass. Its step scatters from glass to glass by 0.6 to 1.2 V, depending on the layer, so only the mean of many is a prediction. A state's shares are as the DFT code divides it among the atoms, and another division would give other shares.", "zero_of_the_shifts": "The blank only adds HfO₂ to HfO₂, which should shift nothing, yet its vacuum step lies 0.26 ± 0.05 V from that of the stack with no layer, for an unknown cause. So the zero of these shifts is unsure by about that much, and those from the blank were mostly more negative than the measured ones.", "threshold_shift_of_all_cells_V": {"mean": -0.695, "standard_error": 0.082, "cells": 128, "mean_from_the_stack_with_no_layer": -0.43}, "r2SCAN": {"vacuum_step_hafnia_less_silica_eV": -0.151, "slab_gap_eV": 3.88, "highest_filled_state_shares": {"O": 0.95, "Si": 0.0, "Hf": 0.04, "Ga": 0.0, "Ba": 0.0}, "lowest_empty_state_shares": {"O": 0.58, "Si": 0.04, "Hf": 0.19, "Ga": 0.16, "Ba": 0.04}, "threshold_shift_V": -1.138, "largest_force_left_eV_per_angstrom": 0.108, "dopants": {"Ba": {"effective_coordination_number": 5.32, "oxygen_bond_angstrom": 2.715, "share_of_its_oxygens_on_Si": 0.67, "share_of_its_oxygens_on_Hf": 0.46}, "Ga": {"effective_coordination_number": 3.96, "oxygen_bond_angstrom": 1.85, "share_of_its_oxygens_on_Si": 0.33, "share_of_its_oxygens_on_Hf": 0.67}}, "Si_O_Si_bridges": 42, "oxygens_on_one_Si": 12, "O_O_bonds": 0}, "structure_from_the_learned_potentials": {"cell_angstrom": [10.5, 10.5, 29.0], "elements": "O O O Si O Si Si Si Si O O O Si O O Si O O Si O Si O O Si O Si O Si O Si O O O O O Si O O Si O Si O O O O O O Si O O O O O O O Si O Si Si Si Si O Si O O O O O Si O O O O Hf O Hf Hf O O O O O O O O O Hf Hf O O O Hf O Hf O O O O Hf O Hf O O O Hf O Hf Hf O O O O Hf Hf Hf O Hf Hf O Hf O O O Hf Hf Hf O O O Hf O Hf O O O O O O O O Hf O O O Ga Ba O Ga O O O Ga O Ga O O O Ba O O Ba Ba", "tags": "101001111001011111000011000010001111110101010010000100011110101101010100221221221222211121211122222122112111212212211112111122121221112121111222111111111111111111", "positions_angstrom": [[2.674, 5.144, 10.315], [8.64, 5.703, 7.601], [1.806, 9.708, 9.099], [5.654, 4.928, 6.792], [6.681, 10.021, 8.901], [5.295, 0.314, 8.825], [9.332, 4.802, 14.089], [2.151, 9.242, 12.013], [1.51, 4.792, 9.312], [6.353, 4.644, 8.238], [8.553, 8.902, 7.483], [8.843, 4.804, 12.505], [1.719, 0.686, 8.582], [7.203, 9.874, 17.915], [6.362, 9.164, 11.993], [9.768, 0.063, 11.1], [4.703, 1.005, 10.089], [9.908, 1.681, 11.142], [2.967, 1.622, 6.013], [2.766, 3.223, 5.702], [8.082, 9.222, 8.98], [2.188, 3.916, 8.071], [7.934, 8.065, 10.187], [0.706, 2.574, 10.817], [8.873, 7.211, 5.454], [7.969, 4.474, 8.448], [9.904, 9.843, 5.442], [2.728, 4.519, 6.656], [6.723, 6.262, 11.455], [0.227, 0.651, 5.983], [0.451, 7.987, 6.824], [4.494, 1.259, 5.52], [6.429, 3.774, 11.881], [9.248, 10.152, 9.642], [8.137, 4.502, 10.028], [3.077, 8.74, 9.117], [1.651, 1.697, 9.818], [7.861, 7.611, 13.213], [8.563, 2.838, 6.06], [0.326, 3.911, 9.988], [8.208, 5.837, 6.031], [8.708, 10.257, 12.291], [2.876, 1.287, 7.607], [6.444, 1.288, 12.467], [8.455, 3.114, 7.674], [5.592, 3.574, 5.926], [0.285, 5.491, 14.225], [9.53, 8.482, 6.27], [0.432, 0.506, 7.599], [6.58, 5.996, 5.983], [1.726, 0.815, 5.321], [3.03, 8.468, 10.771], [4.114, 5.325, 6.917], [0.811, 6.047, 8.61], [7.326, 1.817, 5.645], [7.235, 7.812, 11.675], [7.241, 10.256, 14.409], [7.146, 10.381, 12.841], [7.321, 7.027, 14.675], [1.43, 6.865, 7.358], [5.794, 2.687, 12.955], [1.761, 5.754, 6.207], [7.575, 4.855, 11.512], [2.837, 0.057, 12.688], [8.563, 4.352, 5.375], [5.718, 6.668, 14.841], [5.712, 1.647, 7.759], [4.336, 9.508, 8.449], [5.797, 2.002, 6.188], [0.629, 9.812, 11.556], [2.737, 7.598, 7.988], [9.898, 2.016, 5.679], [8.308, 2.958, 21.866], [9.782, 9.957, 23.25], [6.947, 2.109, 16.982], [9.784, 2.957, 23.25], [1.944, 8.207, 22.147], [6.696, 8.163, 19.995], [0.578, 4.705, 23.618], [3.058, 6.457, 21.862], [6.027, 3.132, 14.472], [5.779, 6.459, 21.669], [8.637, 1.208, 23.679], [3.385, 4.707, 23.677], [8.306, 6.46, 21.866], [3.86, 1.427, 16.602], [3.042, 0.836, 18.408], [2.956, 7.965, 18.331], [0.577, 8.208, 23.621], [9.212, 2.997, 18.038], [5.778, 9.957, 21.669], [5.99, 10.053, 19.526], [9.105, 6.376, 17.998], [0.241, 6.366, 19.597], [0.531, 2.956, 21.662], [5.826, 1.207, 23.625], [3.06, 2.957, 21.862], [8.637, 8.209, 23.679], [4.532, 2.956, 23.252], [4.32, 9.498, 18.504], [7.195, 1.208, 22.154], [3.384, 1.208, 23.676], [9.003, 3.364, 14.801], [1.864, 8.174, 13.172], [7.196, 4.708, 22.152], [9.74, 10.249, 17.543], [8.946, 8.34, 17.38], [0.434, 9.944, 19.503], [0.528, 9.956, 21.663], [6.88, 5.0, 19.833], [0.529, 6.458, 21.664], [8.638, 4.71, 23.678], [4.676, 5.784, 16.399], [7.193, 8.209, 22.156], [1.947, 4.706, 22.147], [1.407, 6.669, 17.995], [1.254, 6.284, 15.97], [2.396, 3.255, 16.229], [1.61, 4.709, 20.008], [4.528, 9.957, 23.253], [1.723, 2.394, 17.959], [9.908, 1.188, 19.688], [7.28, 1.054, 19.958], [8.17, 4.701, 18.357], [1.946, 1.208, 22.146], [9.782, 6.458, 23.25], [9.778, 8.309, 19.38], [5.826, 4.706, 23.623], [1.9, 1.056, 20.062], [4.529, 6.456, 23.253], [5.781, 2.956, 21.668], [8.398, 1.117, 18.285], [8.209, 5.698, 14.866], [3.032, 5.127, 15.303], [3.384, 8.207, 23.675], [1.824, 8.151, 20.052], [0.577, 1.208, 23.618], [10.415, 7.91, 16.053], [9.635, 4.673, 19.838], [1.923, 2.07, 14.727], [0.429, 3.057, 19.5], [3.056, 9.958, 21.863], [8.306, 9.958, 21.866], [5.825, 8.207, 23.628], [5.212, 2.426, 17.509], [2.568, 5.743, 12.692], [7.57, 8.005, 15.939], [5.865, 6.528, 19.786], [4.647, 6.626, 18.409], [6.722, 4.794, 16.856], [1.559, 2.948, 12.106], [2.673, 1.834, 13.077], [1.842, 9.732, 17.973], [7.366, 3.435, 15.646], [4.864, 1.442, 19.067], [0.888, 4.506, 16.662], [4.216, 3.938, 17.178], [4.478, 3.345, 9.885], [4.208, 2.779, 12.66], [3.244, 7.4, 16.37], [5.307, 9.668, 15.74], [0.058, 10.03, 14.563]]}, "structure_after_r2SCAN": {"cell_angstrom": [10.5, 10.5, 29.0], "elements": "O O O Si O Si Si Si Si O O O Si O O Si O O Si O Si O O Si O Si O Si O Si O O O O O Si O O Si O Si O O O O O O Si O O O O O O O Si O Si Si Si Si O Si O O O O O Si O O O O Hf O Hf Hf O O O O O O O O O Hf Hf O O O Hf O Hf O O O O Hf O Hf O O O Hf O Hf Hf O O O O Hf Hf Hf O Hf Hf O Hf O O O Hf Hf Hf O O O Hf O Hf O O O O O O O O Hf O O O Ga Ba O Ga O O O Ga O Ga O O O Ba O O Ba Ba", "tags": "101001111001011111000011000010001111110101010010000100011110101101010100221221221222211121211122222122112111212212211112111122121221112121111222111111111111111111", "positions_angstrom": [[2.723, 5.139, 10.286], [8.64, 5.703, 7.601], [1.867, 9.718, 9.1], [5.654, 4.928, 6.792], [6.681, 10.021, 8.901], [5.293, 0.301, 8.795], [9.573, 4.55, 13.962], [2.243, 9.129, 11.9], [1.521, 4.791, 9.324], [6.353, 4.644, 8.238], [8.553, 8.902, 7.483], [8.985, 4.648, 12.413], [1.719, 0.686, 8.582], [7.519, 9.431, 17.788], [6.437, 9.007, 12.004], [9.835, -0.037, 11.141], [4.656, 0.955, 10.054], [10.016, 1.582, 11.226], [2.967, 1.622, 6.013], [2.766, 3.223, 5.702], [8.082, 9.222, 8.98], [2.188, 3.916, 8.071], [7.953, 8.005, 10.118], [0.757, 2.54, 10.854], [8.873, 7.211, 5.454], [7.969, 4.474, 8.448], [9.904, 9.843, 5.442], [2.728, 4.519, 6.656], [6.816, 6.154, 11.416], [0.227, 0.651, 5.983], [0.451, 7.987, 6.824], [4.494, 1.259, 5.52], [6.517, 3.684, 11.851], [9.249, 10.132, 9.675], [8.205, 4.429, 10.0], [3.128, 8.737, 9.066], [1.668, 1.698, 9.804], [8.075, 7.441, 13.102], [8.563, 2.838, 6.06], [0.372, 3.892, 10.044], [8.208, 5.837, 6.031], [8.785, 10.103, 12.314], [2.876, 1.287, 7.607], [6.601, 1.173, 12.3], [8.455, 3.114, 7.674], [5.592, 3.574, 5.926], [0.571, 5.139, 14.093], [9.53, 8.482, 6.27], [0.432, 0.506, 7.599], [6.58, 5.996, 5.983], [1.726, 0.815, 5.321], [3.117, 8.362, 10.672], [4.114, 5.325, 6.917], [0.811, 6.047, 8.61], [7.326, 1.817, 5.645], [7.345, 7.7, 11.631], [7.179, 10.208, 14.375], [7.217, 10.261, 12.812], [7.615, 6.779, 14.554], [1.43, 6.865, 7.358], [5.925, 2.525, 12.867], [1.761, 5.754, 6.207], [7.673, 4.751, 11.492], [2.961, -0.041, 12.446], [8.563, 4.352, 5.375], [6.034, 6.345, 14.737], [5.712, 1.647, 7.759], [4.363, 9.501, 8.353], [5.797, 2.002, 6.188], [0.685, 9.645, 11.513], [2.737, 7.598, 7.988], [9.898, 2.016, 5.679], [8.651, 2.433, 21.704], [10.124, 9.432, 23.088], [7.292, 1.758, 16.892], [10.126, 2.432, 23.088], [2.287, 7.682, 21.985], [7.037, 7.644, 19.814], [0.92, 4.18, 23.456], [3.4, 5.932, 21.7], [6.183, 2.913, 14.399], [6.121, 5.934, 21.506], [8.979, 0.683, 23.517], [3.728, 4.182, 23.514], [8.649, 5.935, 21.704], [4.174, 0.959, 16.439], [3.372, 0.317, 18.248], [3.27, 7.454, 18.187], [0.92, 7.683, 23.459], [9.585, 2.495, 17.881], [6.12, 9.432, 21.507], [6.316, 9.555, 19.384], [9.373, 5.891, 17.864], [0.521, 5.861, 19.461], [0.874, 2.431, 21.5], [6.168, 0.682, 23.463], [3.402, 2.432, 21.7], [8.98, 7.684, 23.517], [4.874, 2.431, 23.09], [4.625, 8.983, 18.407], [7.537, 0.683, 21.992], [3.727, 0.683, 23.514], [9.208, 3.095, 14.61], [2.064, 8.078, 13.102], [7.539, 4.183, 21.99], [10.068, 9.775, 17.4], [9.252, 7.871, 17.258], [0.778, 9.447, 19.351], [0.871, 9.431, 21.501], [7.196, 4.469, 19.656], [0.872, 5.933, 21.502], [8.98, 4.185, 23.516], [5.013, 5.287, 16.25], [7.535, 7.684, 21.994], [2.289, 4.181, 21.985], [1.717, 6.158, 17.888], [1.556, 5.806, 15.887], [2.719, 2.801, 16.126], [1.921, 4.197, 19.837], [4.871, 9.432, 23.091], [2.054, 1.883, 17.824], [10.24, 0.681, 19.555], [7.607, 0.562, 19.821], [8.486, 4.184, 18.185], [2.288, 0.683, 21.984], [10.125, 5.933, 23.088], [10.111, 7.819, 19.242], [6.169, 4.182, 23.461], [2.257, 0.494, 19.899], [4.872, 5.931, 23.091], [6.123, 2.431, 21.506], [8.728, 0.642, 18.167], [8.571, 5.518, 14.788], [3.341, 4.642, 15.168], [3.727, 7.682, 23.512], [2.162, 7.665, 19.895], [0.919, 0.683, 23.456], [10.737, 7.439, 15.987], [9.934, 4.167, 19.678], [2.134, 1.642, 14.639], [0.748, 2.566, 19.342], [3.399, 9.433, 21.701], [8.648, 9.433, 21.704], [6.167, 7.682, 23.466], [5.53, 1.941, 17.371], [2.827, 5.651, 12.673], [7.88, 7.794, 15.772], [6.207, 6.012, 19.615], [4.99, 6.142, 18.222], [7.032, 4.426, 16.684], [1.688, 2.886, 12.101], [2.807, 1.682, 12.951], [2.173, 9.222, 17.772], [7.614, 3.03, 15.5], [5.205, 0.91, 18.887], [1.19, 4.012, 16.537], [4.553, 3.467, 17.067], [4.495, 3.305, 9.866], [4.34, 2.64, 12.587], [3.512, 6.916, 16.212], [5.499, 9.131, 15.668], [0.584, 9.72, 14.701]]}, "run_times": ["melt and quench of 2 cells with the learned potential PET-MAD, 64 runs (162 atoms): 2,363 to 5,085 s each on 4 vCPUs (AMD EPYC, Intel Xeon).", "r²SCAN relaxation, 128 runs (162 atoms): 105 to 721 s each on 16 vCPUs (AMD EPYC, Intel Xeon).", "HSE06 single point, 4 runs (162 atoms): 420 to 1,134 s each on 16 vCPUs (AMD EPYC, Intel Xeon)."]}